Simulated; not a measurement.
{"formula": "CuAl3Se5", "space_group": "P1", "property": "Seebeck coefficient against doping and temperature", "of": {"carriers": "electrons"}, "method": {"name": "Boltzmann equation at a constant relaxation time, on r²SCAN's bands with spin–orbit coupling", "program": "The DFT code and BoltzTraP2 26.3.1", "known_error": "In our only tests with gaps over 1 eV in r²SCAN, on three oxides and TiCoSb, whose gaps reach 2.2 eV, it fell short of all 14 measured coefficients, typically by a third."}, "notes": ["BoltzTraP2 interpolated the bands from 467 k-points that symmetry leaves distinct, and misses further points near the edges by about 1 meV.", "Each mass is that of one parabolic band with as many electrons and the same conductivity or Seebeck coefficient.", "The values without an axis are for grains of all orientations side by side. In so low a symmetry the axes are the conductivity's principal ones, which are found anew at each doping and temperature.", "While one sign of carrier conducts, the coefficient depends on how the relaxation time changes with energy, and not on its length. The second set of values has scattering in proportion to the density of states, which in doped crystals missed measurements by more, nearly always falling short, and sometimes had the wrong sign.", "Doping only moves the Fermi level in the static crystal's bands, which is crude at 10²¹ per cm³. Phonon drag and polarons are left out, and whether the crystal can be so doped or so heated isn't calculated.", "The remaining notes are on the crystal's structure and ground state.", "r²SCAN puts Cu's and Ag's filled d levels too high, so such a compound's gap is typically 0.6 to 1.1 eV too narrow, and can close."], "structure": {"cell": {"a": 5.534, "b": 6.728, "c": 6.799, "alpha": 79.7, "beta": 65.99, "gamma": 65.78}, "sites": [["Cu", "1a", 0, 0, 0], ["Al", "1a", 0.2342, 0.2025, 0.4084], ["Al", "1a", 0.6225, 0.5901, 0.1995], ["Al", "1a", 0.7956, 0.8021, 0.6193], ["Se", "1a", 0.1613, 0.9018, 0.3084], ["Se", "1a", 0.3631, 0.1087, 0.713], ["Se", "1a", 0.5522, 0.3072, 0.0952], ["Se", "1a", 0.7592, 0.4923, 0.5127], ["Se", "1a", 0.97, 0.6861, 0.9027]], "relaxed_in": "r²SCAN", "starting_structure": "a guess, made by putting other elements into another crystal's structure, and relaxing or resizing it with learned potentials"}, "values": {"net_doping_per_cm3": [1e+18, 1e+19, 1e+20, 1e+21], "seebeck_coefficient_microvolt_per_K": {"300 K": [-298, -137, -94, -29], "600 K": [-462, -282, -162, -55], "900 K": [-572, -380, -216, -79]}, "seebeck_coefficient_with_scattering_by_density_of_states_microvolt_per_K": {"300 K": [-236, -67, 10, -8], "600 K": [-334, -146, -18, -13], "900 K": [-416, -223, -67, -17]}, "seebeck_coefficient_by_axis_microvolt_per_K": {"best conducting": {"300 K": [-299, -139, -94, -27], "600 K": [-464, -285, -164, -51], "900 K": [-573, -380, -215, -80]}, "second": {"300 K": [-297, -135, -94, -33], "600 K": [-459, -280, -164, -63], "900 K": [-574, -383, -221, -85]}, "third": {"300 K": [-298, -138, -92, -24], "600 K": [-461, -281, -159, -49], "900 K": [-567, -375, -210, -72]}}, "conductivity_over_relaxation_time_1e18_per_ohm_m_s": {"300 K": [0.13, 1.2, 8.5, 55], "600 K": [0.1, 0.98, 7.8, 53], "900 K": [0.081, 0.79, 7.0, 49]}, "conductivity_over_relaxation_time_by_axis_1e18_per_ohm_m_s": {"best conducting": {"300 K": [0.14, 1.3, 9.3, 63], "600 K": [0.11, 1.1, 8.6, 58], "900 K": [0.088, 0.87, 7.7, 53]}, "second": {"300 K": [0.13, 1.2, 8.1, 56], "600 K": [0.1, 0.96, 7.5, 54], "900 K": [0.079, 0.78, 6.9, 51]}, "third": {"300 K": [0.12, 1.1, 8.0, 47], "600 K": [0.097, 0.92, 7.3, 45], "900 K": [0.075, 0.73, 6.4, 42]}}, "fermi_level_above_the_conduction_band_bottom_eV": {"300 K": [-0.02, 0.07, 0.2, 0.45], "600 K": [-0.12, 0.01, 0.17, 0.44], "900 K": [-0.26, -0.08, 0.12, 0.42]}, "conductivity_mass_in_electron_masses": {"300 K": [0.21, 0.23, 0.33, 0.51], "600 K": [0.27, 0.29, 0.36, 0.54], "900 K": [0.35, 0.36, 0.4, 0.58]}, "seebeck_mass_in_electron_masses": {"300 K": [0.22, 0.25, 0.72, 0.95], "600 K": [0.39, 0.44, 0.74, 0.93], "900 K": [0.61, 0.64, 0.79, 0.92]}, "highest_power_factor_over_relaxation_time_1e10_W_per_m_K2_s": {"300 K": 8.3, "600 K": 25, "900 K": 41}, "doping_at_that_power_factor_per_cm3": {"300 K": 2e+20, "600 K": 3e+20, "900 K": 3e+20}, "seebeck_coefficient_at_that_power_factor_microvolt_per_K": {"300 K": -74, "600 K": -114, "900 K": -141}, "with_a_coefficient_of_at_least_100_microvolt_per_K": {"highest_power_factor_over_relaxation_time_1e10_W_per_m_K2_s": {"300 K": 6.4}, "doping_at_that_power_factor_per_cm3": {"300 K": 7e+19}, "seebeck_coefficient_at_that_power_factor_microvolt_per_K": {"300 K": -100}}, "gap_of_these_bands_eV": 2.13}, "ground_state": {"method": "r²SCAN", "program": "dft", "energy_above_hull_meV_per_atom": 2, "magnetic_order": "none"}, "notes_on_the_results": {"notes": ["The bands have a gap of 2.13 eV, against a gap of 2.16 eV without spin–orbit coupling.", "Within 0.3 eV of their bottom, the conduction bands have minima at Γ (one valley), at the zone-boundary point k = (0, 0.5, 0.5) (one valley, 0.14 eV higher), at the zone-boundary point k = (0, 0, 0.5) (one valley, 0.17 eV higher) and at the zone-boundary point k = (0, 0.5, 0) (one valley, 0.18 eV higher). Here k is in the reciprocal axes of the conventional cell. Valleys with a barrier of under 15 meV between them count as one.", "The highest power factor is sought among the dopings of 10¹⁷ to 10²¹ per cm³ that give the coefficient the carriers' own sign, and leave the Fermi level within 0.5 eV of the gap. At 300 K its coefficient is under 100 μV/K in size, so the carriers' own conduction of heat would leave a poor thermoelectric."]}, "run_times": {"this_property": ["r²SCAN+SOC single point with band energies, 3 runs (9 atoms, 48 k-points): from 34 s (bands at 134 k-points) to 2.2 min (bands at 263 k-points) on 16 vCPUs, summing to 3.7 min.", "BoltzTraP2, band interpolation and Boltzmann transport (9 atoms, 16 bands, 467 irreducible k-points): 13 s on 4 vCPUs (AMD EPYC).", "BoltzTraP2, band interpolation and search for valleys (9 atoms, 16 bands, 467 irreducible k-points): 7 s on 4 vCPUs (AMD EPYC).", "Together these used 61 vCPU-minutes."]}}